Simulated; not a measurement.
{"formula": "C16H8F4N2S2", "space_group": "P2_1/c", "property": "point defect", "of": {"defect": "N vacancy"}, "method": {"name": "HSE06 supercell at one k-point, with the atoms held where r²SCAN+rVV10 left them after a search in PBEsol, and corrected for its size", "program": "VASP 6.6.1, with our DFT code for the band gap and the permittivities, and pydefect 0.10.1 for the correction", "known_error": "Seven anion vacancies' levels were 0.5 eV from measured ones on average."}, "notes": ["Charges from +3 to −1 were calculated, in a supercell of 128 atoms whose images lie 9.3 Å apart. There, at one mean-value k-point, away from Γ, VASP relaxed 14 defect structures with PBEsol, and then, with r²SCAN+rVV10, the best at each charge that the defect held. A relaxation stops, often at its first step in the second functional, once it is predicted to gain under 4 meV more in the first or 8 meV in the second, and that gain is counted. One that runs out of steps may have up to 50 meV left. The size correction (after Kumagai and Oba) uses a static permittivity of 3.2 to 3.7 by axis.", "Only the nearest neighbours are listed, so longer bonds may be left out.", "The remaining notes are on the crystal's structure and ground state.", "In a crystal of molecules, the gap in r²SCAN+rVV10 was typically 35 to 45% narrower than by G₀W₀ in our tests."], "caution": "Some of these results are doubtful; see the notes after them.", "structure": {"cell": {"a": 5.6, "b": 7.469, "c": 16.938, "beta": 92.32}, "sites": [["C", "4e", 0.0177, 0.0283, 0.3448], ["C", "4e", 0.0308, 0.0474, 0.7287], ["C", "4e", 0.1619, 0.6306, 0.1224], ["C", "4e", 0.2504, 0.0145, 0.7674], ["C", "4e", 0.3259, 0.6333, 0.5126], ["C", "4e", 0.3352, 0.0234, 0.057], ["C", "4e", 0.4118, 0.5953, 0.2305], ["C", "4e", 0.495, 0.6538, 0.4552], ["H", "4e", 0.1026, 0.6293, 0.7442], ["H", "4e", 0.1883, 0.01, 0.3761], ["H", "4e", 0.2959, 0.0734, 0.8245], ["H", "4e", 0.4173, 0.1289, 0.2407], ["N", "4e", 0.3707, 0.6665, 0.1586], ["S", "4e", 0.1014, 0.7069, 0.0242], ["F", "4e", 0.1747, 0.0522, 0.1117], ["F", "4e", 0.5, 0.6978, 0.9114]], "relaxed_in": "r²SCAN+rVV10", "starting_structure": "a measured one from the Crystallography Open Database"}, "values": {"host_band_gap_eV": 3.81, "stable_charges": [0, -1], "transition_levels": [{"charges": "0/-1", "above_valence_band_eV": 2.78, "below_conduction_band_eV": 1.03}]}, "ground_state": {"method": "r²SCAN+rVV10", "program": "our DFT code", "energy_above_hull_meV_per_atom": 362, "magnetic_order": "none"}, "notes_on_the_results": {"notes": ["VASP then ran HSE06 on three of the defect's structures and on the perfect cell, with the atoms held. Those are the states that were stable in r²SCAN or might become so, and the hybrid hasn't tested any other charge. The valence-band top is the perfect cell's highest level, moved by r²SCAN's step from its k-point to the true top, and the gap of 3.8 eV is HSE06's by our DFT code.", "As the Fermi level rises through the gap, the defect's charge goes from 0 to −1. (0/−1) lies 2.78 eV above the valence-band top and 1.03 eV below the conduction-band bottom. No positive state was found to be stable in the gap (though the crossing (+1/0) lies only 0.04 eV inside the valence band).", "Counting from the valence-band top, the study from r²SCAN+rVV10's energies, in the same gap, has (+1/0) at 0.10 eV; (0/−1) at 2.73 eV.", "At a charge of 0, with one unpaired electron and 72% of the atoms' spin on three C, one H atom nearby moves 1.9 Å, into the empty site, and then has 1 C at 1.08 Å, while one other H atom moves 1.4 Å towards the site, and two C have formed a bond of 1.43 Å. At a charge of −1, one H atom nearby moves 1.4 Å towards the site, and then has 1 C at 1.08 Å, while one other H atom moves 0.7 Å towards the site, and two C have formed a bond of 1.42 Å.", "At a charge of +1, HSE06 leaves a force of 1.1 eV/Å, net of any in the perfect cell, on an atom of a localised state that misses being stable by 0.04 eV, so that state might gain up to some tenths of an eV by relaxing.", "HSE06 often makes so wide a gap too narrow, by a few tenths of an eV or, in the widest, by over 2 eV, so levels may lie further from one edge or both than is given, and one just inside the true gap may be missed.", "The remaining notes are on the crystal's structure and ground state.", "Its volume ends 7% smaller than in the measured structure from which it began. The calculation leaves out thermal and zero-point expansion."]}, "run_times": {"this_property": ["Our DFT code, r²SCAN single point, 2 runs (64 atoms): 9 s (12 k-points) and 23 s (70 k-points) on 16 vCPUs (Intel Xeon).", "Our DFT code, r²SCAN single point with band energies, 4 runs (64 atoms): from 18 s (30 k-points, bands at 4 k-points) to 41 s (12 k-points, bands at 57 k-points) on 16 vCPUs (Intel Xeon), summing to 1.8 min.", "Our DFT code, HSE06 single point with band energies (64 atoms, 8 k-points, bands at 2 k-points): 2.0 min on 32 vCPUs (Intel Xeon).", "Our DFT code, r²SCAN DFPT Γ-point phonons, permittivity and Born charges with their ground state (64 atoms, 12 k-points, further k-points of its own for the field's response): 4.2 min on 16 vCPUs (Intel Xeon).", "pydefect, finite-size charge corrections, 17 runs: 2 to 6 s each on 4 vCPUs, summing to 62 s.", "Its runs, timed or not, include those on the perfect crystal, and the semilocal search for the defect's structures."]}}